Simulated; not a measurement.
{"formula": "HgCdSe2", "space_group": "Pmn2_1", "property": "vacancy", "of": {"defect": "Se vacancy", "site": ["Se", "2a", 0, 0.0841, 0.6236], "charge": 0}, "method": {"name": "r²SCAN+rVV10 supercell, relaxed in a fixed cell", "program": "dft", "known_error": "In 25 pure metals the vacancy's energy was 0.3 eV from the measured one on average and up to 1.1 eV off, and five vacancies other than O's in compounds with a gap were 0.2 to 1.1 eV too low; no alloy or metallic compound was checked, and of magnetic compounds only two oxides, whose O vacancies were 0.3 and 0.9 eV too high."}, "notes": ["It is in a supercell of 64 atoms that repeats every 13.5 Å.", "In the compound the chemical potential of Se is at most its element's, and wherever it is lower, the vacancy costs less by as much.", "Only the neutral defect was calculated, though in a crystal with a gap a charged one may cost less.", "An element's sites are numbered in the order in which the structure lists them.", "The values leave out spin–orbit coupling.", "The remaining notes are on the crystal's structure and ground state.", "The ground state's two gaps alone don't show whether spin–orbit coupling has inverted the bands."], "caution": "The crystal's structure or ground state is in some doubt; see the notes after the results.", "values": {"formation_energy_with_its_atom_put_in_its_element_eV": 1.7, "the_same_with_no_atom_moved_eV": 1.99, "element_as": "trigonal Se (space group P3_121)", "change_of_net_moment_muB": 0.0}, "structure": {"cell": {"a": 4.334, "b": 7.478, "c": 7.086}, "sites": [["Hg", "2a", 0, 0.085, 0], ["Cd", "2a", 0, 0.4171, 0.4987], ["Se", "2a", 0, 0.0841, 0.6236], ["Se", "2a", 0, 0.4206, 0.1254]], "relaxed_in": "r²SCAN+rVV10", "starting_structure": "a calculated one from the Alexandria database"}, "ground_state": {"method": "r²SCAN+rVV10", "program": "dft", "energy_above_hull_meV_per_atom": 18, "magnetic_order": "none"}, "notes_on_the_results": {"notes": ["Of the sites that DFT relaxed, the cheapest is Se1. In the unrelaxed cell, electrons or holes crowd the bands, for which our own rough estimate has taken 1.11 eV off. Without such corrections, relaxing gains 1.40 eV.", "Relaxing moves the nearest atoms: 1 Cd by 0.13 Å inwards; 3 Hg by between 1.66 Å inwards and 0.51 Å outwards. The distances that shorten by 0.4 Å or more, to under 3.6 Å, are 1 Cd–Hg from 4.34 to 2.88 Å and 1 Hg–Hg from 4.34 to 3.57 Å.", "The crystal's gap in r²SCAN+rVV10 is 0.15 eV, and the vacancy leaves no level deep in it, and no free electrons or holes. Its filled levels lie in the valence band or near it, so any electrons that it frees lie that low, which doesn't rule out a deep donor.", "A learned potential (PET-OMat) gave DFT its first guesses. It also pushed the atoms around this vacancy to look for other minima, and the lowest that it reached in that way led DFT to the form that counts. Such a search can miss a still lower one. Also relaxed: Se1 from its first guess, 0.13 eV higher (its largest move is Hg's 0.88 Å and its shortest new contact is Hg–Hg at 2.93 Å); Se2 from its first guess, 0.40 eV higher (its largest move is Hg's 1.69 Å and its shortest new contact is Cd–Hg at 3.10 Å); Se2 from a pushed guess, 0.96 eV higher (its largest move is Cd's 0.79 Å and its shortest new contact is Cd–Cd at 3.05 Å).", "The remaining notes are on the crystal's structure and ground state.", "In r²SCAN+rVV10, a gap as narrow as this crystal's is often half the real one, or less."]}, "run_times": {"this_property": ["The learned potential PET-OMat, relaxations of a supercell with a vacancy (63 atoms, 2 defect positions): 56 s on 16 vCPUs (AMD EPYC).", "r²SCAN+rVV10 relaxation in a fixed cell, 7 runs (8 k-points): from 55 s (63 atoms, 6 steps) to 2.0 min (63 atoms, 12 steps) on 16 vCPUs, summing to 10 min.", "r²SCAN+rVV10 single point, 16 runs (63 atoms): from 25 s (8 k-points) to 2.3 min (8 k-points, spin-polarised) on 16 vCPUs, summing to 21 min.", "r²SCAN+rVV10 single point, 2 runs (8 atoms): 13 s (64 k-points) and 22 s (216 k-points) on 4 vCPUs (AMD EPYC).", "Together these used 8.6 vCPU-hours.", "Its runs, timed or not, include those on the perfect crystal, but not any shared ones behind its element's energy."]}}